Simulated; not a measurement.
{"formula": "ScPt3", "space_group": "Pm-3m", "property": "relaxed structure and ground state", "method": {"name": "HSEsol", "program": "dft", "in_general": "The crystal is relaxed with density functional theory in a plane-wave PAW code, using HSEsol, a hybrid of PBEsol with a quarter of exact exchange at short range, with spin. DFT starts from a learned potential's guess (PET-MAD or PET-OMat) where that lies near the starting structure, and from the starting structure too where the guess goes far. A few collinear magnetic orders are tried wherever a moment survives, and the relaxation keeps the starting symmetry unless such an order lowers it. All this is at 0 K, for perfectly ordered crystals, without zero-point energy, spin–orbit coupling, a Hubbard U or long-range dispersion forces. Here r²SCAN relaxes each crystal first and searches its magnetic orders. HSEsol then relaxes it again on a coarser k-mesh, and its energy is corrected to the usual mesh by the change that r²SCAN shows between the two. In HSE06, where we tested it, that leaves an error of about 2 meV per atom in an insulator, and up to 20 in a metal. Where both functionals give a crystal no moments and a gap of over 0.15 eV, and r²SCAN shows that the coarser mesh displaces its structure, that is corrected in the same way.", "caveats": ["HSEsol keeps HSE06's screening length, which HSE06's authors chose partly by its agreement with 13 solids' measured band gaps."]}, "notes": ["HSEsol began from r²SCAN's result, and ran on a coarser k-mesh. Its energy is corrected to the usual mesh by the change that r²SCAN shows between the two, which in a metal leaves it uncertain by 5 to 20 meV per atom."], "values": {"volume_Å3_per_atom": 15.26, "density_g_per_cm3": 17.14, "formation_energy_eV_per_atom": -1.199, "band_gap_eV": 0.0, "magnetic_order": "ferromagnetic", "net_spin_moment_μB_per_formula_unit": 0.28, "largest_atomic_spin_moment_μB": 0.11}, "structure": {"cell": {"a": 3.937}, "sites": [["Sc", "1a", 0, 0, 0], ["Pt", "3c", 0, 0.5, 0.5]], "relaxed_in": "HSEsol", "starting_structure": "a measured one from the Crystallography Open Database", "before_relaxation": {"space_group": "Pm-3m", "cell": {"a": 3.954}, "sites": [["Sc", "1a", 0, 0, 0], ["Pt", "3c", 0, 0.5, 0.5]]}}, "measured": ["Measured at an unlisted temperature: a = 3.954 Å (Bronger, Journal of the Less-Common Metals 12, 63, 1967; COD 1523300). The relaxed volume is 1.3% smaller."], "notes_on_the_results": {"notes": ["Relaxed ScPt₃: space group Pm-3m, 4 atoms in the primitive cell, 15.26 Å³ per atom, 17.14 g/cm³", "Neighbours: Sc has 12 Pt at 2.78 Å [cuboctahedron]. Pt has 4 Sc at 2.78 Å and 8 Pt at 2.78 Å [cuboctahedron]. The shortest Sc–Sc distance is 3.94 Å.", "Formation energy: −1.199 eV per atom, from hcp Sc (space group P6_3/mmc, ferromagnetic in the lowest state that our search found in HSEsol, unlike the real metal) and fcc Pt (space group Fm-3m, ferromagnetic in the lowest state that our search found in HSEsol, unlike the real metal).", "Magnetism: ferromagnetic, with a net moment of 0.28 μB per formula unit (μ₀M = 0.053 T). The moments within atomic spheres, whose radii are about 0.4 of each atom's shortest bond and so grow with it, are Pt 0.11 μB. r²SCAN gives smaller moments or none. These came from a start with parallel high spins in HSEsol, which ended 2 meV per atom below its run from r²SCAN's state, before any atom moved. Opposed spins of that size weren't tried, so they may lie lower.", "r²SCAN had relaxed the crystal to 15.74 Å³ per atom.", "Band gap (HSEsol): none, so it is a metal."]}, "run_times": {"this_calculation": ["r²SCAN single point, 10 runs (4 atoms): from 3 s (500 k-points) to 11 s (500 k-points, spin-polarised, light settings) on 4 vCPUs, summing to 63 s.", "r²SCAN relaxation, 2 runs (4 atoms, 5 steps): 16 s (686 k-points) and 29 s (3,456 k-points) on 4 vCPUs (Intel Xeon).", "HSEsol single point, 3 runs (4 atoms, 500 k-points): from 23 s to 79 s (spin-polarised) on 16 vCPUs (Intel Xeon), summing to 2.9 min.", "HSEsol relaxation, 2 runs (4 atoms, 500 k-points, 5 steps): 1.7 min and 3.8 min (spin-polarised) on 16 vCPUs.", "Together these used 2.4 vCPU-hours."]}}